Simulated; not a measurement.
{"formula": "CuAl", "space_group": "Cm", "property": "optical response and colour of a metal", "method": {"name": "r²SCAN", "program": "dft", "known_error": "In our tests on 21 metals, its reflectance near 633 nm missed the measured one by 4 percentage points in the median, but by 19 to 28 in copper, TiN and AuAl₂, and in an earlier test by 38 in VN."}, "notes": ["The spectrum is that of independent particles, without local fields or spin–orbit coupling. The free electrons' damping isn't calculated, but taken as 0.1 eV. The transitions between bands are smeared by 0.1 eV, and their lifetimes, which would smooth peaks and dips, are left out.", "A reflectance is a flat surface's at normal incidence, and the colour is that of its mirror reflection in daylight. They and ε are means over polarisations. The film is free-standing and has that mean ε, and the sunlight is AM1.5G. The sphere is far smaller than the wavelength, and a value for a range is a mean over photon energy.", "r²SCAN puts the filled d bands of Cu too high, so any transitions from them begin too low, in a true metal by some tenths of an eV.", "The lowest plasmon is taken as the first energy at which ε₁ rises through zero with an ε₂ under 2, or under 5 if that zero is sharp. The strongest peak of energy loss can lie far higher. Over 8 eV ε₁ often grazes zero, so the plasmon can be many eV wide, and another zero could have counted. Its energy hasn't been tested against measurement."], "caution": "The crystal's structure or ground state is in some doubt; see the notes after the results.", "values": {"unscreened_plasma_energy_of_free_electrons_eV": 5.35, "least_unscreened_plasma_energy_over_polarisations_eV": 4.89, "polarisation_of_plasmon_and_onset": "in the direction in which the crystal conducts best", "lowest_plasmon_eV": 16.48, "interband_onset_eV": null, "reflectance_percent": {"450 nm": 72, "550 nm": 70, "633 nm": 70, "650 nm": 70}, "permittivity_at_633_nm": {"ε1": -12, "ε2": 43}, "interband_ε2": {"0.5 eV": 59, "0.75 eV": 53, "1 eV": 41, "1.25 eV": 48, "1.5 eV": 50, "2 eV": 41, "3 eV": 17, "5 eV": 6.6}, "plasmonic_quality_−ε1/ε2_at_633_nm": 0.27, "colour_CIELAB": {"L*": 87, "a*": -1, "b*": -1, "C*": 1}, "sunlight_absorbed_by_an_opaque_piece_percent": 31, "daylight_through_a_10_nm_film_percent": 10, "width_of_hyperbolic_range_eV": 0.0, "absorption_of_a_small_sphere_in_water_um2_per_um3": {"400 to 700 nm": 8.0, "700 to 1350 nm": 2.9}, "mean_interband_ε2_from_800_to_2500_nm": 49}, "structure": {"cell": {"a": 9.355, "b": 2.772, "c": 6.288, "beta": 105.08}, "sites": [["Cu", "2a", 0, 0, 0], ["Cu", "2a", 0.0716, 0, 0.6037], ["Cu", "2a", 0.3852, 0, 0.271], ["Al", "2a", 0.3609, 0, 0.6701], ["Al", "2a", 0.6626, 0, 0.3267], ["Al", "2a", 0.7174, 0, 0.9316]], "relaxed_in": "r²SCAN", "starting_structure": "a calculated one from the Alexandria database"}, "ground_state": {"method": "r²SCAN", "program": "dft", "energy_above_hull_meV_per_atom": 67, "magnetic_order": "none"}, "notes_on_the_results": {"notes": ["The free electrons' plasma energy is 5.35 eV (5.7 perpendicular to the ab plane, 5.4 along a and 4.9 along b). The plasmon is given for light polarised in the direction in which the crystal conducts best. That polarisation's ε₁ first rises through zero at 1.04 eV, but with an ε₂ of 38 that is too damped to count as a plasmon. The lowest zero that is sharp, or has little loss, is the plasmon at 16.48 eV.", "Up to 8 eV, the mean ε₂ of the transitions between bands has local peaks of 57 at 0.6 eV and 50 at 1.4 eV. For light polarised in the direction in which the crystal conducts best, the ε₂ of the transitions between bands is already over 1 at 0.3 eV, the lowest energy that is looked at, so no onset is given. A clear window, in which it stays under 1 just above the plasmon, is looked for only where the plasmon lies under 5 eV.", "At 633 nm, depending on the polarisation, the reflectance runs from 67 to 71%, a contrast of 5 points by the unrounded values.", "The absorption of a small sphere of it in water has no strong, clear peak between 0.5 and 5 eV, but rises to 78 μm² per μm³ by 5 eV. The sphere's plasmon needs ε₁ near −3.5 and a small ε₂.", "From 1.41 eV to 1.76 eV, ε₁ is negative for one polarisation and positive for another, and that is the widest of several such stretches. But to count as hyperbolic it has to be larger in size than ε₂ in both, and no such range is 0.05 eV wide. Within that stretch it comes nearest at 1.68 eV, where ε is −5.9 + 49i along c and 6.1 + 53i perpendicular to the bc plane.", "The remaining notes are on the crystal's structure and ground state.", "The crystal lies 67 meV per atom above another structure of this formula, a measured one (COD 9017528) in space group C2/m."]}, "run_times": {"this_property": ["r²SCAN single point with independent-particle optics (6 atoms, 768 k-points, 384-point k-mesh for the optics, 60 bands, k·p interpolation between the k-points): 76 s on 4 vCPUs (AMD EPYC)."]}}